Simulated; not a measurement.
{"formula": "Ca2PbFeCl8", "space_group": "P2/m", "property": "magnetic ground state among collinear orders", "method": {"name": "r²SCAN+U+rVV10 (U = 2.5 eV on Fe)", "program": "dft", "known_error": "On oxides and halides with a U in our tests, it told rightly whether a magnet has a net moment or is an antiferromagnet in 158 of 184, missed measured ordered moments by 0.3 μB on average, and gave an order to 10 of 11 that really have none. Its competing phases and elements may have used any of our builds. Put on one zero, their energies agreed within 0.13 meV per atom in nine of ten, but about one magnetic run in fifty ended in another state."}, "notes": ["The moments are spins alone, and a site's is that within a sphere whose radius is about 0.4 of its atom's shortest bond.", "The values with spin–orbit coupling rest on a further run, with no atom moved and the spins started along c. All the others leave it out.", "In our tests on five chlorides and bromides, the gap in r²SCAN with a U was up to 1.5 eV too narrow."], "caution": "Some of these results are doubtful; see the notes after them.", "values": {"magnetic_order": "antiferromagnetic", "kind_of_order_is_decided_in_this_method": true, "net_moment_μB_per_formula_unit": 0.0, "site_moments_μB": {"Fe": [3.63, -3.63]}, "with_spin_orbit": {"sizes_of_spin_moments_μB": {"Fe": 3.63}}, "without_it_on_the_same_k_points": {"sizes_of_spin_moments_μB": {"Fe": 3.63}}, "list_of_orders": [{"order": "the ground state's order (spins opposed in all of the Fe–Fe pairs at 6.10 Å, none at 6.40 Å and all at 8.17 Å)", "energy_meV_per_magnetic_atom": -0.6}, {"order": "spins opposed in none of the Fe–Fe pairs at 6.10 Å, all at 6.40 Å and all at 8.17 Å", "energy_meV_per_magnetic_atom": -0.6}, {"order": "spins opposed in none of the Fe–Fe pairs at 6.10 Å, all at 6.40 Å and none at 8.17 Å", "energy_meV_per_magnetic_atom": -0.4}, {"order": "spins opposed in all of the Fe–Fe pairs at 6.10 Å, none at 6.40 Å and none at 8.17 Å", "energy_meV_per_magnetic_atom": -0.4}, {"order": "parallel spins", "energy_meV_per_magnetic_atom": 0}]}, "structure": {"cell": {"a": 6.097, "b": 8.173, "c": 6.395, "beta": 90.31}, "sites": [["Ca", "2i", 0, 0.2625, 0], ["Pb", "1g", 0.5, 0, 0.5], ["Fe", "1h", 0.5, 0.5, 0.5], ["Cl", "2m", 0.2347, 0, 0.8631], ["Cl", "2n", 0.2534, 0.5, 0.8252], ["Cl", "4o", 0.2647, 0.2822, 0.3467]], "relaxed_in": "r²SCAN+U+rVV10 (U = 2.5 eV on Fe)", "starting_structure": "a calculated one from the Alexandria database"}, "ground_state": {"method": "r²SCAN+U+rVV10", "program": "dft", "energy_above_hull_meV_per_atom": 46}, "notes_on_the_results": {"notes": ["By their coarse meshes of k-points, the list's energies can be several meV off.", "The lowest orders that were compared lie within 1 meV per magnetic atom of each other, so in this method the crystal would order only below about 10 K, if at all, unless other pairs of spins couple more strongly.", "Spins are opposed in all of the Fe–Fe pairs at 6.10 Å and in none at 6.40 Å. The spins form alternating (110) layers, 4.9 Å apart. With its spins parallel, the net moment is 4.00 μB per formula unit, which counts the spin outside the spheres too.", "This is the lowest state found from nine collinear starts. The list's distances and energies, per Fe, are from rougher runs with fewer k-points, on the structure relaxed from parallel spins. With the full k-points, and relaxed only where that promised a gain, this state lies 0.6 meV per Fe below parallel spins. Relaxing this order promised next to no gain, so its structure is the one to which the parallel start relaxed. The list leaves out further states, from −0.3 up.", "The electrons with a U may settle in several states, and this is the lowest that a search found in this cell."]}}